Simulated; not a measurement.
{"formula": "Ba3Lu2Zn5O11", "space_group": "F-43m", "property": "refractive index and optical absorption", "method": {"name": "r²SCAN by independent particles, moved to HSE06's gap, without excitons, local fields, phonons or spin–orbit coupling", "program": "dft", "known_error": "In our tests on 54 crystals with direct gaps over 1.2 eV, it missed the refractive index measured below the gap by 3% on average, while Abbe numbers were about a quarter too high, and absorption near the edge was often only half the measured."}, "notes": ["r²SCAN puts lutetium's filled 4f level too high, so it may form the valence top here or mix into it, where a real crystal's doesn't.", "The onsets share the error of HSE06's gap. In our tests on 31 oxides and halides of Zn, Cd, Ga, In, Ge, Sn or Sb, HSE06's gap was nearly always narrower than the measured one, by 0.55 eV on average.", "The remaining notes are on the crystal's structure and ground state.", "The gap in r²SCAN is typically 20 to 30% too narrow, by our tests."], "values": {"refractive_index_at_long_wavelengths": 1.93, "electronic_permittivity": 3.72, "refractive_index_at_589_nm": 1.97, "abbe_number": 33, "onset_of_direct_absorption_at_1_per_μm_eV": 3.95, "onset_above_band_gap_eV": 0.01, "onset_of_direct_absorption_at_10_per_μm_eV": 4.99, "direct_absorption_at_589_nm_per_μm": 0, "efficiency_of_an_ideal_solar_cell_0.5_μm_thick_by_direct_absorption_percent": 0.0}, "structure": {"cell": {"a": 13.452}, "sites": [["Ba", "24f", 0.2057, 0, 0], ["Lu", "16e", 0.3362, 0.3362, 0.3362], ["Zn", "16e", 0.5835, 0.5835, 0.5835], ["Zn", "24g", 0.5833, 0.25, 0.25], ["O", "4a", 0, 0, 0], ["O", "4b", 0.5, 0.5, 0.5], ["O", "16e", 0.169, 0.169, 0.169], ["O", "16e", 0.8416, 0.8416, 0.8416], ["O", "48h", 0.1659, 0.1659, 0.4996]], "relaxed_in": "r²SCAN", "starting_structure": "a measured one from the Crystallography Open Database"}, "ground_state": {"method": "r²SCAN", "program": "dft", "energy_above_hull_meV_per_atom": 0, "magnetic_order": "none"}, "notes_on_the_results": {"notes": ["Every transition is moved up by 1.22 eV, which makes the least direct gap 3.94 eV, as in HSE06. That is also its band gap.", "The transition across r²SCAN's least direct gap, at Γ, is allowed: its Kane energy 2|p|²/m is 3.45 eV, as a mean over polarisations. That is summed over the 3 transitions within about 0.03 eV of the lowest.", "Up to 11 eV, the mean ε₂, smoothed by 0.1 eV, has 5 peaks, of which the lowest in energy and the most prominent are 1.1 at 5.1 eV, 1.2 at 5.8 eV, 4.3 at 8.0 eV and 5.0 at 8.8 eV."]}, "run_times": {"this_property": ["HSE06 single point with band energies (42 atoms, 16 k-points, bands at 2 k-points): 61 s on 32 vCPUs (AMD EPYC).", "r²SCAN single point with independent-particle optics (42 atoms, 3×3×3 k-mesh, 384 bands, k·p interpolation between the k-points): 2.0 min on 4 vCPUs (AMD EPYC).", "r²SCAN single point with independent-particle optics (42 atoms, 3×3×3 k-mesh, 1 k-point for the optics, 117 empty bands): 74 s on 4 vCPUs (AMD EPYC).", "Together these used 45 vCPU-minutes."]}}